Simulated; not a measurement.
{"formula": "ZnIn2SeS3", "space_group": "P1", "property": "spin–orbit splittings at the band edges", "method": {"name": "r²SCAN with spin–orbit coupling", "program": "dft", "known_error": "In our tests on 11 semiconductors with no atom heavier than tellurium, r²SCAN's split-off energies were typically 5% under the measured ones (in Carrier and Wei, arXiv:cond-mat/0403409), while its gaps are usually too narrow, and its spin splittings have had only one test against measurement (Sakano et al., arXiv:1205.3005)."}, "notes": ["The bands, and so the gap, were made self-consistent with spin–orbit coupling, with no atom moved.", "Coordinates of k are in the reciprocal axes of the conventional cell.", "The remaining notes are on the crystal's structure and ground state.", "The gap in r²SCAN+rVV10 is typically 20 to 30% too narrow, by our tests."], "structure": {"cell": {"a": 5.517, "b": 5.527, "c": 6.79, "alpha": 113.39, "beta": 113.33, "gamma": 90.5}, "sites": [["Zn", "1a", 0, 0, 0], ["In", "1a", 0.5049, 0.492, 0.9967], ["In", "1a", 0.7464, 0.2371, 0.4915], ["Se", "1a", 0.1351, 0.6498, 0.7246], ["S", "1a", 0.3532, 0.3751, 0.2514], ["S", "1a", 0.6205, 0.0905, 0.744], ["S", "1a", 0.9047, 0.8644, 0.2512]], "relaxed_in": "r²SCAN+rVV10", "starting_structure": "a calculated one from the Open Quantum Materials Database"}, "values": {"r²SCAN_gap_without_the_coupling_eV": 1.85, "r²SCAN_gap_with_the_coupling_eV": 1.82, "valence_top_at": "near k = (0.01, −0.01, 0)", "conduction_bottom_at": "Γ", "valence_split_off_energy_eV": 0.15, "valence_spin_splitting_meV": 5, "valence_spin_splitting_coefficient_α_eV_Å": 0.18, "conduction_spin_splitting_meV": 0, "conduction_spin_splitting_coefficient_α_eV_Å": 0.14}, "ground_state": {"method": "r²SCAN+rVV10", "program": "dft", "energy_above_hull_meV_per_atom": 25, "magnetic_order": "none"}, "notes_on_the_results": {"notes": ["Without the coupling, the valence edge at Γ has three levels within 194 meV. With it, the second pair of levels there lies 133 meV lower than the first, and the third 263 meV lower. That fits one threefold level which the crystal field has split, with a split-off energy of 145 meV, though the levels' orbitals weren't examined.", "Without the coupling, the conduction edge isn't a threefold level that lies clear of the other bands, so it gets no split-off energy.", "Spins at the valence edge: the band's two branches lie 5.2 meV apart. The edge lies 0.017 Å⁻¹ from Γ, where time reversal makes them meet, and 1.3 meV higher than the band there. Near Γ they part by 2αk, with a linear coefficient α of 0.18 eV Å along [3 −2 −1] and next to nothing across it. The spins keep mostly to one axis, roughly along [3 2 3]. Their component along it makes up 97% of their squared length, with each direction of k weighted by its splitting squared. Rashba's pattern makes up 64% of the spins' squared length, with the same weights.", "Spins at the conduction edge: the band's two branches lie within 1 meV of each other. Near Γ they part by 2αk, with a linear coefficient α of 0.14 eV Å roughly along [3 −3 −2], 0.11 roughly along [2 1 2], and next to nothing at right angles to both. The spins circle round the point at right angles to k, in Rashba's pattern. Their component along any one axis makes up at most 62% of their squared length, with each direction of k weighted by its splitting squared. Rashba's pattern makes up 97% of the spins' squared length, with the same weights."]}, "run_times": {"this_property": ["r²SCAN single point (7 atoms, 4×4×4 k-mesh): 14 s on 4 vCPUs (AMD EPYC).", "r²SCAN single point (7 atoms, 294 k-points): 11 s on 16 vCPUs (AMD EPYC).", "r²SCAN single point with band energies (7 atoms, 4×4×4 k-mesh, bands at 202 k-points): 12 s on 16 vCPUs (AMD EPYC).", "r²SCAN single point with band energies (7 atoms, 4×4×4 k-mesh, bands at 7 k-points): 14 s on 4 vCPUs (AMD EPYC).", "r²SCAN+SOC single point with band energies (7 atoms, 4×4×4 k-mesh, with a search for the band edges over many further k-points): 27 s on 16 vCPUs (AMD EPYC).", "Together these used 15 vCPU-minutes."]}}